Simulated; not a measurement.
{"film": "amorphous In–Ga–Zn oxide (In:Ga:Zn = 1:3:6)", "defect": "an added H₂ molecule", "series": "H₂ molecules in amorphous In–Ga–Zn oxide (In:Ga:Zn = 1:3:6), from site to site", "method": "Plane-wave PAW DFT in our DFT code, at the one k-point (¼, ¼, ¼) and at the film's own fixed lattice. r²SCAN found the structures, with the middle of a smooth cutoff at 330 eV in the searches and then at 540 eV. HSE06, DD-PBE0 and HISS are single points at those structures, at 510 eV. DD-PBE0 has 1/ε∞ = 0.288 of exact exchange, by the film's calculated ε∞, and HISS is a double range-separated hybrid. An even number of electrons was relaxed without spin, and then tested for a lower magnetic state in r²SCAN, but in the hybrids only at saddles with a narrow gap. \"HSE06, relaxed\" is no single point, but has each structure converged again in HSE06. At each charge DFT relaxed starting structures about the site, and for a full shell that stayed there a learned potential proposed more. The lowest form at the site was taken, which needn't be the lowest in the cell. Where hops were searched, it then settled, step by step, into any lower minimum that it reaches with its electrons kept, either over less than 0.2 eV or, if that minimum is no hop away, by a way no higher than its lowest hop. Values are for the settled form unless they say otherwise. Only intact H₂ was searched, and a split pair may lie lower. Its turning is treated as a harmonic vibration, which is crude in a wide void. A formation energy has the Fermi level at the conduction edge, counts O from ½O₂ and H from ½H₂ at rest, and has Kumagai and Oba's correction for a charge's images. A level (q/q′) is the Fermi level at which those charges tie. Levels are counted from the same method's conduction edge in the perfect cell, with its atoms at rest, so a negative one is in the gap and a positive one in the band. That edge is at Γ, from a 2×2×2 mesh. Electrons that spread over more than a quarter of the atoms are the band's, and give no value. Atoms' shares and charges, lengths and harmonic wavenumbers are r²SCAN's. A free energy adds the ideal gas and three modes for each atom that comes or goes, and no other change in the film's vibrations or edges. To see whether the glass itself had relaxed, each full shell's form was undone, with any missing O put back in the best of up to 25 holes. A form one hop away wasn't, and may include such a gain. It's the end of one of the lowest few hops, and others may end lower. In, Ga and Zn count as bonded to O within 2.65, 2.35 and 2.5 Å, and to H within 2.45, 2.2 and 2.25. A bond to O is broken or made if it passes that by 0.15 Å on both sides. Coordinates are in Å from the O, the vacant site, the H or the middle of two H.", "film's_making": "The film is modelled by 8 cubic, periodic and stoichiometric cells of 154 atoms, with no surface and no hydrogen of their own. A learned potential cooled each from a melt, at 10 K/ps from 1,900 to 700 K, at no pressure. r²SCAN relaxed the cells to zero pressure, though a cube keeps a shear stress of about 1 GPa, and aged them: it put a vacancy (neutral, and +2) or a proton at each O, or a hydride beside each metal atom, relaxed, undid that and relaxed again, and kept any form that was over 0.04 eV lower with no O–O or metal–metal bond. A wider search can still find lower ones. A sputtered or ALD film isn't made so, and its structure may differ.", "known_errors": "At 34 sites r²SCAN's search was repeated with twice the effort and another seed. Of their 60 forms, 49 kept their energy within 0.05 eV. Seven came out lower, by up to 0.4 eV (about 30% of r²SCAN's gap), and four higher, by up to 0.75. Forms in five compositions were relaxed again in cells eight times as large, in r²SCAN at the lower cutoff and with no new search. Some bare vacancies then gave their electrons to the band, and fell by 0.4 to 1.5 eV (30% of r²SCAN's gap or more), so the small cell can hold forms that a film wouldn't. They were all three neutral ones whose filled level lay within 0.3 eV of the conduction edge, three of 13 from there to 0.7, and seven of nine at +1 within 0.6, but none of 13 deeper forms. With electrons kept at the defect, 39 levels moved by 0.05 eV (root mean square; 4% of that gap), and 81 formation energies by 0.06, but 20 others, in which more than five atoms move over 0.5 Å, by 0.18 (15%). At the same structures, 16 r²SCAN levels differed in VASP by 0.04 eV, and 40 formation energies by 0.07 (root mean squares; 3 and 5% of the gap). From each method's conduction edge, 29 levels lay on average 0.57 eV higher in r²SCAN than in the RPA with G₀W₀'s edge, and 0.40 higher in HSE06 (19 and 14% of G₀W₀'s gap). DD-PBE0's and HISS's differed from the RPA's by 2 and 5% of it (root mean squares), though their gaps are 17% wider.", "lab_check": "We found no measured energy of H₂ in such a film, so that is unchecked. In crystalline ZnO, r²SCAN's harmonic H–H stretch was 1.4% under the one that measured lines imply.", "cell": {"atoms": "In7 Ga21 Zn42 O84", "side_Å": 12.38, "film's_density_g/cm³": 5.44}, "site": "cell 2, site 152, an O that was chosen beside its cell's widest void", "cell's_gap_eV": {"r²SCAN": 1.45, "HSE06": 2.64, "DD-PBE0": 3.71, "HISS": 3.54, "HSE06, relaxed": 2.67}, "charges": [{"charge": "0", "starting_structures": "31, of which 6 went to another place or bonding", "hydrogen_is": "H₂", "hydrogen": [{"nearest_O_Å": 2.121, "other_H_Å": 0.755, "Bader_charge_e": 0.07}, {"nearest_O_Å": 2.484, "other_H_Å": 0.755, "Bader_charge_e": -0.09}], "from_the_chosen_site_Å": 2.79, "film's_change": {"furthest_move": "O by 0.06 Å"}, "atoms_within_3.5_Å_xyz": "H -0.33 0.19 -0.02; H 0.33 -0.19 0.02; O -2.11 1.21 -0.55; Zn 0.57 -1.53 -1.92; O 1.84 -0.10 -2.10; O 1.59 -2.30 0.33; O 0.14 -1.04 2.63; Ga 1.10 0.62 2.57; O 0.32 2.11 1.93; Zn 1.40 1.79 -1.87; Ga -2.16 0.14 -2.04; Ga 0.25 -2.59 1.55; O -0.73 -0.50 -2.96; O -2.65 -1.61 -1.01; O 2.74 0.21 1.98; Zn 0.75 3.29 0.44; O 2.45 2.46 -0.28; O 0.09 3.16 -1.49", "H's_wavenumbers_cm⁻¹": [4158, 674, 552, 452, 401, 239], "formation_energy_eV": {"r²SCAN": 0.03, "HSE06": 0.14, "DD-PBE0": 0.12, "HISS": 0.07, "HSE06, relaxed": 0.14}, "to_add_for_a_free_energy_eV": {"for its H, against 0.05 bar of H₂": {"100 °C": 0.6, "250 °C": 0.81, "400 °C": 1.02}}}], "note_on_the_runs": "A run of rough relaxations has up to four, with the time of all and the steps of the longest.", "run_times": ["rough r²SCAN relaxations of a search, in our DFT code, 11 runs (154 to 156 atoms): 25 to 485 s each on 8 vCPUs (AMD EPYC, Intel Xeon).", "relaxations with a learned potential, and not DFT (156 atoms): 5 s on one shared H100.", "r²SCAN relaxation and single point, in our DFT code (156 atoms): 200 s on 8 vCPUs (AMD EPYC).", "single points in HSE06, DD-PBE0, HISS, with the search for lower states, in our DFT code, 2 runs (154 to 156 atoms): 33 to 35 s each on one H200.", "HSE06 relaxation and single point, in our DFT code, 2 runs (154 to 156 atoms): 20 to 37 s each on one H200.", "r²SCAN force constants by finite differences, in our DFT code (156 atoms): 238 s on 8 vCPUs (AMD EPYC).", "the molecule H₂ in each method, in our DFT code (2 atoms): 46 s on one H200.", "r²SCAN relaxation and single point, in our DFT code (154 atoms): 11 s on one H200.", "single points in r²SCAN, HSE06, DD-PBE0, HISS, with the search for lower states, in our DFT code (154 atoms): 103 s on one H200.", "single points in HSE06, with the search for lower states, in our DFT code (154 atoms): 30 s on one H200."]}